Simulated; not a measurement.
{"series": "recombinative desorption, as the site's atoms change (reaction: Cl* + H* → HCl(g); crystal: Ge; face: (001)-2×1; cover of the other sites: H; site: two neighbouring top atoms that aren't dimerised, of which only the first reacts)", "what_changes": "the site's atoms", "about": "These values are gathered from the members' own records, and the series may have further members that aren't given here. A pair of members is compared in the methods that have both. The methods disagree on it if two put it in opposite orders, each by more than any stated margin, and it's otherwise too close to tell if one is within that margin. Signs are counted likewise. A percentage is null where the mean size is within the margin. Agreement between methods doesn't show that they're right.", "quantities": [{"quantity": "the barrier from the lowest earlier minimum on the surface to the saddle, in eV", "methods_and_checks": [{"for": ["with both atoms from the first of two neighbouring top atoms that aren't dimerised (GeH–Cl and GeH–H)"], "about": "Plane-wave PAW DFT on slabs in the DFT code, with no zero-point terms. A learned potential proposed the structures, r²SCAN+rVV10 converged them, and any other method is a single point on those. This sort of step missed our check against measurements. Against 6 measured barriers to the desorption of H₂ from Si, Ge and diamond, and of HCl and HBr from Ge, with zero-point terms added and the lowest of our mechanisms for each, r²SCAN+rVV10 was off by 0.33 eV on average (15% of their mean size), and too high in 4. On the same structures the error was 0.34 eV (15%) in HSE06-D3(BJ), 0.43 eV (19%) in rev-vdW-DF2, 0.49 eV (21%) in RPBE. Of 8 differences over 0.3 eV between those cases, r²SCAN+rVV10 had the right sign in 8, and was off by 0.63 eV (39%) on average. Most of the references rest on desorption peaks with an assumed prefactor, and are uncertain by about 15%. The largest misses, on diamond, are each for one mechanism. RPBE has no dispersion term, so can put a state that dispersion binds, as it does a large adsorbed molecule, far too high. The methods' agreement is therefore also counted without it. A value “on a cluster” is a hybrid's on the slab, corrected to the named method on a cluster that is cut from it, and so isn't independent of that hybrid's."}, {"for": ["with both atoms from the first of two neighbouring top atoms that aren't dimerised (GeH–Cl and SnH–H)"], "about": "Plane-wave PAW DFT on slabs in the DFT code, with no zero-point terms. A learned potential proposed the structures, r²SCAN+rVV10 converged them, and any other method is a single point on those. This sort of step missed our check against measurements. Against 6 measured barriers to the desorption of H₂ from Si, Ge and diamond, and of HCl and HBr from Ge, with zero-point terms added and the lowest of our mechanisms for each, r²SCAN+rVV10 was off by 0.33 eV on average (15% of their mean size), and too high in 4. On the same structures the error was 0.34 eV (15%) in HSE06-D3(BJ), 0.43 eV (19%) in rev-vdW-DF2, 0.49 eV (21%) in RPBE. Of 8 differences over 0.3 eV between those cases, r²SCAN+rVV10 had the right sign in 8, and was off by 0.63 eV (39%) on average. Most of the references rest on desorption peaks with an assumed prefactor, and are uncertain by about 15%. The largest misses, on diamond, are each for one mechanism. RPBE has no dispersion term, so can put a state that dispersion binds, as it does a large adsorbed molecule, far too high. The methods' agreement is therefore also counted without it."}], "members": [{"member": "with both atoms from the first of two neighbouring top atoms that aren't dimerised (GeH–Cl and GeH–H)", "r²SCAN+rVV10": 1.91, "CCSD(T) on a cluster": 2.18, "HSE06-D3(BJ)": 2.0, "rev-vdW-DF2": 1.66, "RPBE": 1.62, "ωB97M-V": 2.22}, {"member": "with both atoms from the first of two neighbouring top atoms that aren't dimerised (GeH–Cl and SnH–H)", "r²SCAN+rVV10": 1.91, "HSE06-D3(BJ)": 1.99, "rev-vdW-DF2": 1.65, "RPBE": 1.6, "ωB97M-V": 2.21}], "agreement": {"margin": 0.03, "all methods but CCSD(T) on a cluster and RPBE": {"on_each_member's_sign": {"agree": 2, "disagree": 0}, "on_each_pair's_order": {"agree": 0, "disagree": 0, "too_close_to_tell": 1}}, "all methods": {"on_each_member's_sign": {"agree": 2, "disagree": 0}, "on_each_pair's_order": {"agree": 0, "disagree": 0, "too_close_to_tell": 1}}, "HSE06-D3(BJ) against r²SCAN+rVV10": {"on_each_member's_sign": {"agree": 2, "disagree": 0}, "on_each_pair's_order": {"agree": 0, "disagree": 0, "too_close_to_tell": 1}, "mean_difference": 0.085, "mean_absolute_difference_as_percent_of_the_mean_size": 4.5, "mean_absolute_difference_in_changes_between_members_as_percent_of_their_mean_size": null}, "rev-vdW-DF2 against r²SCAN+rVV10": {"on_each_member's_sign": {"agree": 2, "disagree": 0}, "on_each_pair's_order": {"agree": 0, "disagree": 0, "too_close_to_tell": 1}, "mean_difference": -0.255, "mean_absolute_difference_as_percent_of_the_mean_size": 13.4, "mean_absolute_difference_in_changes_between_members_as_percent_of_their_mean_size": null}, "ωB97M-V against r²SCAN+rVV10": {"on_each_member's_sign": {"agree": 2, "disagree": 0}, "on_each_pair's_order": {"agree": 0, "disagree": 0, "too_close_to_tell": 1}, "mean_difference": 0.305, "mean_absolute_difference_as_percent_of_the_mean_size": 16.0, "mean_absolute_difference_in_changes_between_members_as_percent_of_their_mean_size": null}, "RPBE against r²SCAN+rVV10": {"on_each_member's_sign": {"agree": 2, "disagree": 0}, "on_each_pair's_order": {"agree": 0, "disagree": 0, "too_close_to_tell": 1}, "mean_difference": -0.3, "mean_absolute_difference_as_percent_of_the_mean_size": 15.7, "mean_absolute_difference_in_changes_between_members_as_percent_of_their_mean_size": null}}}, {"quantity": "the largest rise on the whole way from the reactants to the products, any desorption included, in eV", "methods_and_checks": [{"for": ["with both atoms from the first of two neighbouring top atoms that aren't dimerised (GeH–Cl and GeH–H)"], "about": "Plane-wave PAW DFT on slabs in the DFT code, with no zero-point terms. A learned potential proposed the structures, r²SCAN+rVV10 converged them, and any other method is a single point on those. This sort of step missed our check against measurements. Against 6 measured barriers to the desorption of H₂ from Si, Ge and diamond, and of HCl and HBr from Ge, with zero-point terms added and the lowest of our mechanisms for each, r²SCAN+rVV10 was off by 0.33 eV on average (15% of their mean size), and too high in 4. On the same structures the error was 0.34 eV (15%) in HSE06-D3(BJ), 0.43 eV (19%) in rev-vdW-DF2, 0.49 eV (21%) in RPBE. Of 8 differences over 0.3 eV between those cases, r²SCAN+rVV10 had the right sign in 8, and was off by 0.63 eV (39%) on average. Most of the references rest on desorption peaks with an assumed prefactor, and are uncertain by about 15%. The largest misses, on diamond, are each for one mechanism. RPBE has no dispersion term, so can put a state that dispersion binds, as it does a large adsorbed molecule, far too high. The methods' agreement is therefore also counted without it. A value “on a cluster” is a hybrid's on the slab, corrected to the named method on a cluster that is cut from it, and so isn't independent of that hybrid's."}, {"for": ["with both atoms from the first of two neighbouring top atoms that aren't dimerised (GeH–Cl and SnH–H)"], "about": "Plane-wave PAW DFT on slabs in the DFT code, with no zero-point terms. A learned potential proposed the structures, r²SCAN+rVV10 converged them, and any other method is a single point on those. This sort of step missed our check against measurements. Against 6 measured barriers to the desorption of H₂ from Si, Ge and diamond, and of HCl and HBr from Ge, with zero-point terms added and the lowest of our mechanisms for each, r²SCAN+rVV10 was off by 0.33 eV on average (15% of their mean size), and too high in 4. On the same structures the error was 0.34 eV (15%) in HSE06-D3(BJ), 0.43 eV (19%) in rev-vdW-DF2, 0.49 eV (21%) in RPBE. Of 8 differences over 0.3 eV between those cases, r²SCAN+rVV10 had the right sign in 8, and was off by 0.63 eV (39%) on average. Most of the references rest on desorption peaks with an assumed prefactor, and are uncertain by about 15%. The largest misses, on diamond, are each for one mechanism. RPBE has no dispersion term, so can put a state that dispersion binds, as it does a large adsorbed molecule, far too high. The methods' agreement is therefore also counted without it."}], "members": [{"member": "with both atoms from the first of two neighbouring top atoms that aren't dimerised (GeH–Cl and GeH–H)", "r²SCAN+rVV10": 1.91, "CCSD(T) on a cluster": 2.18, "HSE06-D3(BJ)": 2.0, "rev-vdW-DF2": 1.66, "RPBE": 1.62, "ωB97M-V": 2.22}, {"member": "with both atoms from the first of two neighbouring top atoms that aren't dimerised (GeH–Cl and SnH–H)", "r²SCAN+rVV10": 1.91, "HSE06-D3(BJ)": 1.99, "rev-vdW-DF2": 1.65, "RPBE": 1.6, "ωB97M-V": 2.21}], "agreement": {"margin": 0.03, "all methods but CCSD(T) on a cluster and RPBE": {"on_each_member's_sign": {"agree": 2, "disagree": 0}, "on_each_pair's_order": {"agree": 0, "disagree": 0, "too_close_to_tell": 1}}, "all methods": {"on_each_member's_sign": {"agree": 2, "disagree": 0}, "on_each_pair's_order": {"agree": 0, "disagree": 0, "too_close_to_tell": 1}}, "HSE06-D3(BJ) against r²SCAN+rVV10": {"on_each_member's_sign": {"agree": 2, "disagree": 0}, "on_each_pair's_order": {"agree": 0, "disagree": 0, "too_close_to_tell": 1}, "mean_difference": 0.085, "mean_absolute_difference_as_percent_of_the_mean_size": 4.5, "mean_absolute_difference_in_changes_between_members_as_percent_of_their_mean_size": null}, "rev-vdW-DF2 against r²SCAN+rVV10": {"on_each_member's_sign": {"agree": 2, "disagree": 0}, "on_each_pair's_order": {"agree": 0, "disagree": 0, "too_close_to_tell": 1}, "mean_difference": -0.255, "mean_absolute_difference_as_percent_of_the_mean_size": 13.4, "mean_absolute_difference_in_changes_between_members_as_percent_of_their_mean_size": null}, "ωB97M-V against r²SCAN+rVV10": {"on_each_member's_sign": {"agree": 2, "disagree": 0}, "on_each_pair's_order": {"agree": 0, "disagree": 0, "too_close_to_tell": 1}, "mean_difference": 0.305, "mean_absolute_difference_as_percent_of_the_mean_size": 16.0, "mean_absolute_difference_in_changes_between_members_as_percent_of_their_mean_size": null}, "RPBE against r²SCAN+rVV10": {"on_each_member's_sign": {"agree": 2, "disagree": 0}, "on_each_pair's_order": {"agree": 0, "disagree": 0, "too_close_to_tell": 1}, "mean_difference": -0.3, "mean_absolute_difference_as_percent_of_the_mean_size": 15.7, "mean_absolute_difference_in_changes_between_members_as_percent_of_their_mean_size": null}}}, {"quantity": "the reaction energy, in eV", "methods_and_checks": [{"for": ["with both atoms from the first of two neighbouring top atoms that aren't dimerised (GeH–Cl and GeH–H)"], "about": "Plane-wave PAW DFT on slabs in the DFT code, with no zero-point terms. A learned potential proposed the structures, r²SCAN+rVV10 converged them, and any other method is a single point on those. This sort of step missed our check against measurements. Against 6 measured barriers to the desorption of H₂ from Si, Ge and diamond, and of HCl and HBr from Ge, with zero-point terms added and the lowest of our mechanisms for each, r²SCAN+rVV10 was off by 0.33 eV on average (15% of their mean size), and too high in 4. On the same structures the error was 0.34 eV (15%) in HSE06-D3(BJ), 0.43 eV (19%) in rev-vdW-DF2, 0.49 eV (21%) in RPBE. Of 8 differences over 0.3 eV between those cases, r²SCAN+rVV10 had the right sign in 8, and was off by 0.63 eV (39%) on average. Most of the references rest on desorption peaks with an assumed prefactor, and are uncertain by about 15%. The largest misses, on diamond, are each for one mechanism. RPBE has no dispersion term, so can put a state that dispersion binds, as it does a large adsorbed molecule, far too high. The methods' agreement is therefore also counted without it. A value “on a cluster” is a hybrid's on the slab, corrected to the named method on a cluster that is cut from it, and so isn't independent of that hybrid's."}, {"for": ["with both atoms from the first of two neighbouring top atoms that aren't dimerised (GeH–Cl and SnH–H)"], "about": "Plane-wave PAW DFT on slabs in the DFT code, with no zero-point terms. A learned potential proposed the structures, r²SCAN+rVV10 converged them, and any other method is a single point on those. This sort of step missed our check against measurements. Against 6 measured barriers to the desorption of H₂ from Si, Ge and diamond, and of HCl and HBr from Ge, with zero-point terms added and the lowest of our mechanisms for each, r²SCAN+rVV10 was off by 0.33 eV on average (15% of their mean size), and too high in 4. On the same structures the error was 0.34 eV (15%) in HSE06-D3(BJ), 0.43 eV (19%) in rev-vdW-DF2, 0.49 eV (21%) in RPBE. Of 8 differences over 0.3 eV between those cases, r²SCAN+rVV10 had the right sign in 8, and was off by 0.63 eV (39%) on average. Most of the references rest on desorption peaks with an assumed prefactor, and are uncertain by about 15%. The largest misses, on diamond, are each for one mechanism. RPBE has no dispersion term, so can put a state that dispersion binds, as it does a large adsorbed molecule, far too high. The methods' agreement is therefore also counted without it."}], "members": [{"member": "with both atoms from the first of two neighbouring top atoms that aren't dimerised (GeH–Cl and GeH–H)", "r²SCAN+rVV10": 1.5, "CCSD(T) on a cluster": 1.62, "HSE06-D3(BJ)": 1.51, "rev-vdW-DF2": 1.18, "RPBE": 0.85, "ωB97M-V": 1.63}, {"member": "with both atoms from the first of two neighbouring top atoms that aren't dimerised (GeH–Cl and SnH–H)", "r²SCAN+rVV10": 1.24, "HSE06-D3(BJ)": 1.26, "rev-vdW-DF2": 0.95, "RPBE": 0.59, "ωB97M-V": 1.4}], "agreement": {"margin": 0.03, "all methods but CCSD(T) on a cluster and RPBE": {"on_each_member's_sign": {"agree": 2, "disagree": 0}, "on_each_pair's_order": {"agree": 1, "disagree": 0}}, "all methods": {"on_each_member's_sign": {"agree": 2, "disagree": 0}, "on_each_pair's_order": {"agree": 1, "disagree": 0}}, "HSE06-D3(BJ) against r²SCAN+rVV10": {"on_each_member's_sign": {"agree": 2, "disagree": 0}, "on_each_pair's_order": {"agree": 1, "disagree": 0}, "mean_difference": 0.015, "mean_absolute_difference_as_percent_of_the_mean_size": 1.1, "mean_absolute_difference_in_changes_between_members_as_percent_of_their_mean_size": 3.8}, "rev-vdW-DF2 against r²SCAN+rVV10": {"on_each_member's_sign": {"agree": 2, "disagree": 0}, "on_each_pair's_order": {"agree": 1, "disagree": 0}, "mean_difference": -0.305, "mean_absolute_difference_as_percent_of_the_mean_size": 22.3, "mean_absolute_difference_in_changes_between_members_as_percent_of_their_mean_size": 11.5}, "ωB97M-V against r²SCAN+rVV10": {"on_each_member's_sign": {"agree": 2, "disagree": 0}, "on_each_pair's_order": {"agree": 1, "disagree": 0}, "mean_difference": 0.145, "mean_absolute_difference_as_percent_of_the_mean_size": 10.6, "mean_absolute_difference_in_changes_between_members_as_percent_of_their_mean_size": 11.5}, "RPBE against r²SCAN+rVV10": {"on_each_member's_sign": {"agree": 2, "disagree": 0}, "on_each_pair's_order": {"agree": 1, "disagree": 0}, "mean_difference": -0.65, "mean_absolute_difference_as_percent_of_the_mean_size": 47.4, "mean_absolute_difference_in_changes_between_members_as_percent_of_their_mean_size": 0.0}}}]}